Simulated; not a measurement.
{"formula": "LiTiF5", "space_group": "C2/c", "property": "point defect", "of": {"defect": "interstitial H"}, "method": {"name": "r²SCAN supercell at one k-point, searched from several starting structures in PBEsol, relaxed in VASP, given its energies by single points in our DFT code, corrected for its size, and set against HSE06's band edges", "program": "VASP 6.6.1 for the supercells' structures, with our DFT code for their energies, our DFT code for the band edges and the permittivity, and pydefect 0.10.1 for the correction", "known_error": "This sort of defect wasn't checked systematically, but donors' levels deeper than 0.1 eV were 0.4 eV from measured ones on average, and anion vacancies' 0.6 eV; formation energies were 0.5 eV off for Schottky and Frenkel pairs, nearly all in halides, and a like calculation of neutral oxygen vacancies was 0.8 eV off. All those tests but the oxygen vacancies' had VASP's energies for the supercells, and not our DFT code's. The cells weren't relaxed again in our DFT code, which would usually change the energies only slightly. A capture's relaxation and emission peak are more sensitive to that."}, "notes": ["Charges from +1 to −1 were calculated, in a supercell of 70 atoms whose images lie 10.1 Å apart. There, at one mean-value k-point, away from Γ, VASP relaxed eleven defect structures with PBEsol, and then, with r²SCAN, the best at each charge that the defect held. A relaxation stops, often at its first step in the second functional, once it is predicted to gain under 4 meV more in the first or 8 meV in the second, and that gain is counted. One that runs out of steps may have up to 50 meV left. The size correction (after Kumagai and Oba) uses a static permittivity of 5 to 26 by axis.", "The remaining notes are on the crystal's structure and ground state.", "The gap of a halide in r²SCAN is typically 25 to 35% too narrow, by our tests."], "values": {"host_band_gap_eV": 6.38, "stable_charges": [1, 0, -1], "transition_levels": [{"charges": "+1/0", "above_valence_band_eV": 5.38, "below_conduction_band_eV": 1.0}, {"charges": "0/-1", "above_valence_band_eV": 6.22, "below_conduction_band_eV": 0.16}], "formation_energy_with_fermi_level_at_valence_band_top_eV": {"+1": -3.85, "0": 1.53, "-1": 7.75}, "formation_energy_with_fermi_level_in_mid_gap_eV": -0.66, "growth_for_these_energies": {"favours_the_defect": "most", "chemical_potentials_from_elements_at_0_K_eV": {"H": -0.71}, "in_equilibrium_with": ["H₂ gas at 1000 K and 1 bar"]}, "unpaired_electrons": {"+1": 0, "0": 1, "-1": 0}, "capture_of_a_carrier": {"charge_before": 0, "captures": "hole", "zero_phonon_line_eV": 5.38, "relaxation_energy_eV": 0.82, "mean_phonon_energy_meV": 77, "huang_rhys_factor": 10.6, "classical_barrier_to_nonradiative_capture_eV": 6.34, "emission_peak_if_radiative_eV": 4.56, "emission_width_at_300_K_eV": 0.62}}, "structure": {"cell": {"a": 8.129, "b": 6.733, "c": 7.559, "beta": 118.66}, "sites": [["Li", "4e", 0, 0.4414, 0.25], ["Ti", "4a", 0, 0, 0], ["F", "4e", 0, 0.9296, 0.25], ["F", "8f", 0.0299, 0.2632, 0.4564], ["F", "8f", 0.2445, 0.4653, 0.861]], "relaxed_in": "r²SCAN", "starting_structure": "a calculated one from the Alexandria database"}, "ground_state": {"method": "r²SCAN", "program": "our DFT code", "energy_above_hull_meV_per_atom": 12, "magnetic_order": "none"}, "notes_on_the_results": {"notes": ["Aligned by the mean electrostatic potential, HSE06's valence-band top lies 1.05 eV below r²SCAN's, and its conduction-band bottom 0.63 eV above r²SCAN's, whose gap is 4.69 eV with the supercell's settings. Unless it is said below, a deep level stays put while those edges move, so its depth changes by that edge's shift.", "The formation energies and levels are from single points in our DFT code with r²SCAN, at the same k-point, on the structures that VASP relaxed: the perfect cell's and the defect's at charges of +1, 0 and −1. The elements' energies are our DFT code's too, as the chemical potentials are. The structures, the spins, the orbitals that decide which states count and the relaxation that follows a capture are VASP's. So are r²SCAN's own gap and band edges above, and the energy by which the perfect crystal traps a carrier, which therefore compares only roughly with the energies here.", "At a charge of +1, it has 2 F at 1.08 to 1.25 Å. At a charge of 0, with one unpaired electron and 67% of the atoms' spin on two Ti, it has 2 F at 1.09 to 1.22 Å. At a charge of −1, it has 2 Ti at 1.78 Å, 3 F at 2.05 Å and 1 Li at 2.10 Å, and one Li atom has moved 0.9 Å towards it.", "At a charge of 0 the defect can capture a hole from the valence-band top, which frees 5.38 eV. The atoms then move, by 1.3 amu^½ Å in mass-weighted distance, and give 0.82 eV to phonons, so the emission peaks at 4.56 eV. Of that relaxation, 0.58 eV is the correction for the cell's size, mostly for the ions' polarisation beyond it. The motion and its forces are only those within the cell. By the forces that set off that motion, the phonons' mean energy is 77 meV, and so the Huang–Rhys factor is 11. That makes the band 0.59 eV wide at half its height in the cold, and 0.62 eV at 300 K. The two states' parabolas cross 6.3 eV up, which is the classical barrier to capture without light. Any error in HSE06's gap passes into these energies. Stiff modes rule the phonons' mean energy, so the Huang–Rhys factor is a lower bound. The hole is taken from its band's edge, though by this method it first traps itself in this crystal, by 2.10 eV, which would lower the zero-phonon line by as much. In our tests in GaN, this method's emission peaks were 0.15 to 0.9 eV too low.", "H₂ is taken as no richer than at 1000 K and 1 bar, and all else is at 0 K. Steam and hydrogen's other gaseous compounds are counted only as solids at 0 K, so in a crystal that hydrogen reduces easily the true formation energy is higher. With the Fermi level less than 3.85 eV above the valence-band top its energy is below zero, so it would form until it had pushed the Fermi level back.", "The level (0/−1) lies inside r²SCAN's own conduction band, and would leave the gap if it moved with that edge to HSE06's. By this method, the last electron at a charge of −1 is bound hardly more deeply, if at all, than one that traps itself in the perfect crystal, which gains 1.35 eV with its self-interaction avoided. So it may belong or pass to the host, and that charge may not be stable. Only its likeliest places were calculated, so a lower one may have been missed. Only the nearest neighbours are listed, so longer bonds may be left out. HSE06 often makes so wide a gap too narrow, by a few tenths of an eV or, in the widest, by over 2 eV, so levels may lie further from one edge or both than is given, and one just inside the true gap may be missed. The edges' error also passes into the formation energies of charged states, and of those with a shallow or localised carrier."]}, "run_times": {"this_property": ["Our DFT code, r²SCAN single point (14 atoms, 63 k-points): 12 s on 4 vCPUs (Intel Xeon).", "Our DFT code, HSE06 single point with band energies (14 atoms, 32 k-points, bands at 1 k-point): 27 s on 16 vCPUs (Intel Xeon).", "Our DFT code, r²SCAN single point with band energies (14 atoms, 128 k-points, bands at 4 k-points): 10 s on 4 vCPUs (Intel Xeon).", "Our DFT code, r²SCAN DFPT Γ-point phonons, permittivity and Born charges with their ground state (14 atoms, 63 k-points, further k-points of its own for the field's response): 40 s on 16 vCPUs (Intel Xeon).", "pydefect, finite-size charge corrections, 13 runs: 2 s each on 4 vCPUs (AMD EPYC), summing to 26 s.", "Our DFT code, r²SCAN single point, 4 runs (1 k-point): from 25 s (71 atoms, charged cell) to 86 s (71 atoms, spin-polarised) on 4 vCPUs (Intel Xeon), summing to 2.9 min.", "Its runs, timed or not, include those on the perfect crystal, and any on an element, but not those behind its hull of competing phases."]}}